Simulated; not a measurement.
{"formula": "VRh", "space_group": "Cmmm", "property": "surface energy and work function", "of": {"face": "(1 0 0)", "terminations": ["V, with V at 0.51 Å beneath it as cut", "2 Rh, with V at 1.18 Å beneath it as cut"]}, "method": {"name": "r²SCAN on a slab", "program": "dft", "known_error": "In our r²SCAN tests on four faces of Fe and Ni, work functions were 0.25 to 1.0 eV too low, and Fe's mean surface energy matched measurement; other magnets' are untested."}, "notes": ["The slab was started in the crystal's magnetic order, and no other was tried at the face.", "The surface stress is rough: in our test on one face of a metal, it went from 0.8 to 1.9 N/m with the mesh and the thickness.", "The moments are sizes, for each element's outermost atoms, however deep those lie. Each is within a sphere whose radius is about 0.4 of its atom's shortest bond, so a change in that bond at the face changes the value by that alone.", "The cut breaks 42.8 V–Rh (2.63 to 2.64 Å), 10.7 Rh–Rh (2.91 Å) and 5.3 V–V (2.36 Å) bonds per nm², for the two new faces together.", "The slab's two sides differ, so its energy and stress are their means, and any pair of numbers is in the order of the terminations.", "The slab is bare and stoichiometric. A learned potential (PET-OMat) chose its cut and starting positions, from which r²SCAN relaxed it, with its middle held. A reconstruction may have been missed, and no other thickness was tried."], "caution": "The crystal's structure or ground state is in some doubt; see the notes after the results.", "values": {"mean_surface_energy_J_per_m2": 2.54, "work_function_eV": [4.02, 4.28], "mean_tensile_surface_stress_averaged_over_directions_N_per_m": 1.8, "outer_atoms_move_out_from_slab_middle_A": [{"V": -0.06}, {"Rh": -0.15}], "moment_within_spheres_of_topmost_atoms_μB": [{"V": 2.15}, {"V": 0.6}], "their_moment_within_spheres_in_the_crystal_μB": [{"V": 0.52}, {"V": 0.52}]}, "structure": {"cell": {"a": 5.744, "b": 6.7, "c": 2.793}, "sites": [["V", "4g", 0.2054, 0, 0], ["Rh", "4j", 0, 0.2836, 0.5]], "relaxed_in": "r²SCAN", "starting_structure": "a calculated one from the Materials Project", "slab": {"atoms": 16, "thickness_A": 11.5, "surface_cell": {"a": 2.79, "b": 6.7, "gamma": 90.0}}}, "ground_state": {"method": "r²SCAN", "program": "dft", "energy_above_hull_meV_per_atom": 0, "magnetic_order": "antiferromagnetic", "kind_of_order_is_decided_in_this_method": false}, "notes_on_the_results": {"notes": ["Another cut of this face gives 2.61 J/m².", "The remaining notes are on the crystal's structure and ground state.", "The magnetic order is undecided, since the lowest states are too close to rank with confidence. DFT often gives a metal weak moments that the real one lacks, so this one's may not be real."]}, "run_times": {"this_property": ["The learned potential PET-OMat, first guess at the structure, which DFT may not use (4 atoms): 12 s on 4 vCPUs (Intel Xeon).", "The learned potential PET-OMat, screening and relaxations of candidate slabs, 3 runs (at most 96 atoms): from 29 s (1 face) to 85 s (12 faces) on 16 vCPUs, summing to 2.4 min.", "r²SCAN relaxation in a fixed cell, 6 runs (spin-polarised, cell with vacuum): from 91 s (12 atoms, 117 k-points, 4 steps) to 61 min (32 atoms, 52 k-points, 10 steps) on 16 vCPUs (AMD EPYC), summing to 81 min.", "r²SCAN single point, 11 runs (spin-polarised): from 70 s (4 atoms, 4,140 k-points) to 8.3 min (32 atoms, 100 k-points, cell with vacuum) on 16 vCPUs, summing to 38 min.", "Together these used 32 vCPU-hours.", "These runs were for 6 cuts of its faces together."]}}